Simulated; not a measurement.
{"formula": "Cs3Ca2HgF9", "space_group": "P-3m1", "property": "band gap", "method": {"name": "HSE06, without phonons or spin–orbit coupling, but for the values that name the coupling", "program": "dft"}, "notes": ["The change that spin–orbit coupling makes to the gap is from HSE06 made self-consistent with it."], "structure": {"cell": {"a": 6.417, "c": 7.868}, "sites": [["Cs", "1a", 0, 0, 0], ["Cs", "2d", "1/3", "2/3", 0.3387], ["Ca", "2d", "1/3", "2/3", 0.8386], ["Hg", "1b", 0, 0, 0.5], ["F", "3e", 0.5, 0, 0], ["F", "6i", 0.1693, 0.8307, 0.6706]], "relaxed_in": "r²SCAN", "starting_structure": "a calculated one from the Alexandria database"}, "values": {"band_gap_eV": 5.79, "gap_type": "indirect", "valence_top_at": "A", "conduction_bottom_at": "Γ", "least_direct_gap_eV": 5.84, "least_direct_gap_at": "Γ", "band_gap_with_spin_orbit_eV": 5.68, "least_direct_gap_with_spin_orbit_eV": 5.73}, "ground_state": {"method": "r²SCAN", "program": "dft", "energy_above_hull_meV_per_atom": 1, "band_gap_eV": 4.41, "band_gap_with_spin_orbit_eV": 4.3, "magnetic_order": "none"}, "notes_on_the_results": {"on_the_method": {"known_error": "In our tests on ten ionic halides to which it gave 4 to 6 eV, HSE06 was 1.1 to 2.6 eV narrower than the measured band gap."}}, "run_times": {"this_property": ["HSE06 single point with band energies (15 atoms, 18 k-points, bands at 3 k-points): 15 s on 16 vCPUs (Intel Xeon).", "HSE06 single point (15 atoms, 18 k-points): 7 s on 16 vCPUs (Intel Xeon).", "HSE06+SOC single point (15 atoms, 18 k-points): 49 s on 16 vCPUs (Intel Xeon).", "Together these used 19 vCPU-minutes."]}}